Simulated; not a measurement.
{"formula": "Ta3Au", "space_group": "Pm-3n", "property": "a calculation that gave no result", "of": {"calculation": "magnetocrystalline anisotropy", "settings": {"functional": "r2SCAN", "self-consistent": false}}, "method": {"name": "magnetocrystalline anisotropy, for the crystal as relaxed in r²SCAN", "program": "dft"}, "caution": "The crystal's structure or ground state is in some doubt; see the notes after the results.", "structure": {"cell": {"a": 5.21}, "sites": [["Ta", "6c", 0.25, 0, 0.5], ["Au", "2a", 0, 0, 0]], "relaxed_in": "r²SCAN", "starting_structure": "a measured one from the Crystallography Open Database"}, "ground_state": {"method": "r²SCAN", "program": "dft", "energy_above_hull_meV_per_atom": 54, "magnetic_order": "ferromagnetic", "kind_of_order_is_decided_in_this_method": false}, "notes_on_the_results": {"notes": ["No orbital moments are given, since the spins' response to spin–orbit coupling could not be solved. By its cubic symmetry the crystal has no anisotropy of second order.", "The remaining notes are on the crystal's structure and ground state.", "The magnetic order is undecided, since the lowest states are too close to rank with confidence. DFT often gives a metal weak moments that the real one lacks, so this one's may not be real."]}, "run_times": {"this_calculation": ["r²SCAN single point with force-theorem magnetic anisotropy, stopped by an error (8 atoms, 256 k-points, spin-polarised): 38 s on 16 vCPUs (AMD EPYC)."]}}